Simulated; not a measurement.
{"material": "amorphous SiO₂/largely crystalline HfO₂ with an oxide layer of 50% Dy and 50% Hg", "family": "dipole layers between amorphous silica and largely crystalline hafnia", "design": {"dopant": "Hg", "codopant": "Dy", "share": 50}, "added_cations_1e14_per_cm2": {"Dy": 3.63, "Hg": 3.63}, "method": "Learned potentials made this structure. NEP89 quenched the two films, and PET-MAD relaxed them, and then, with every mass set to 25 u, melted the middle of the stack at 5000 K, held it at 3200 K for 4.5 ps, cooled it to 1400 K in 9 ps and then to 100 K, and relaxed it. r²SCAN in our DFT code at 500 eV (PAW, Γ point, dipole correction) then relaxed it for up to 12 steps, towards 0.12 eV/Å. Atoms tagged 0 stayed where the potentials put them, and those tagged 2 moved as one body. The undoped stacks' and crystalline oxides' values were calculated beforehand in our DFT code, with the same PAW files. A threshold shift is the vacuum step of a blank, which is the same stack with a layer of HfO₂, less this stack's. The learned potential is poor for open 4f shells, so it melted Y in place of Dy, and only the DFT relaxation tells the two apart. There Dy is trivalent, with its 4f electrons held in the core, so their levels are left out of the gap.", "check_against_measurements": "This method missed its check: for six elements, differences between mean shifts were 0.32 V off, where 0.25 was allowed and predicting no change gives 0.44. That supports a large change's direction, and not its size. The other quantities are unchecked. Measured with Dy alone, in other stacks: about −0.25 V from a 1 nm cap, of which an unknown share reached the interface (Van Elshocht et al., Journal of Vacuum Science and Technology B 27, 209, 2009). No measured shift was compared for Hg.", "limits": "There is no silicon channel, gate metal or fixed charge, and the layer was put at the interface by hand. The potentials have no explicit long-range electrostatics. PET-MAD's energies favour large dipoles more than r²SCAN's do, so it probably exaggerates differences between layers. The slab's free faces can set its gap. The melt's height is fixed by an assumed volume for each oxide, which the added thickness mostly repeats.", "note": "This is one small glass. Its step scatters from glass to glass by 0.6 to 1.2 V, depending on the layer, so only the mean of many is a prediction. A state's shares are as our DFT code divides it among the atoms, and another division would give other shares.", "caution": "Some of these results are doubtful; see the notes after them.", "zero_of_the_shifts": "The blank only adds HfO₂ to HfO₂, which should shift nothing, yet its vacuum step lies 0.26 ± 0.05 V from that of the stack with no layer, for an unknown cause. So the zero of these shifts is unsure by about that much, and those from the blank were mostly more negative than the measured ones.", "r2SCAN": {"vacuum_step_hafnia_less_silica_eV": -0.153, "slab_gap_eV": 2.827, "highest_filled_state_shares": {"O": 0.87, "Si": 0.0, "Hf": 0.03, "Dy": 0.01, "Hg": 0.1}, "lowest_empty_state_shares": {"O": 0.53, "Si": 0.09, "Hf": 0.01, "Dy": 0.01, "Hg": 0.36}, "threshold_shift_V": -0.731, "largest_force_left_eV_per_angstrom": 0.041, "dopants": {"Dy": {"effective_coordination_number": 5.22, "oxygen_bond_angstrom": 2.25, "share_of_its_oxygens_on_Si": 0.25, "share_of_its_oxygens_on_Hf": 0.62}, "Hg": {"effective_coordination_number": 2.45, "oxygen_bond_angstrom": 2.036, "share_of_its_oxygens_on_Si": 0.38, "share_of_its_oxygens_on_Hf": 0.38}}, "Si_O_Si_bridges": 43, "oxygens_on_one_Si": 9, "O_O_bonds": 0}, "structure_from_the_learned_potentials": {"cell_angstrom": [10.5, 10.5, 29.0], "elements": "O Si O O O O Si O O O Si O O Si O O Si Si Si O O Si O O O Si Si O Si O O O Si O O Si Si O O Si O Si O Si O O O O Si Si O O Si O O Si O O Si O O O O O O O Si O O O Si O O O Hf O O O O O Hf O O Hf O O Hf O O O Hf O O O Hf O O O Hf O Hf O O O O O O O O O O O Hf O O Hf Hf Hf O O Hf O O Hf Hf Hf Hf Hf Hf Hf O O O Hf Hf Hf O O O O O O Hf O Dy Hg O O O Dy O Dy O O O O Hg O Hg O Hg Dy", "tags": "010010001011001101110100101100110100100110001000000100100001011101101111112212221112112212212112212111222112122222112122222121222111111121111212111111111111111111", "positions_angstrom": [[7.891, 5.193, 6.3], [9.32, 1.792, 10.352], [6.822, 0.282, 8.03], [1.609, 0.13, 7.981], [1.883, 1.594, 10.254], [0.536, 1.276, 5.859], [8.693, 3.921, 6.964], [8.406, 7.182, 8.002], [3.175, 9.163, 11.707], [0.491, 7.145, 7.894], [8.853, 4.658, 10.095], [7.795, 1.761, 9.838], [2.058, 3.404, 5.35], [9.74, 7.282, 8.94], [9.679, 6.078, 10.072], [7.008, 8.869, 9.895], [4.563, 2.6, 8.239], [2.019, 8.821, 12.823], [6.63, 4.914, 18.975], [7.37, 4.866, 10.702], [5.439, 8.671, 7.733], [9.748, 9.377, 11.284], [3.94, 5.146, 5.212], [1.858, 6.798, 5.621], [2.229, 7.32, 13.422], [4.308, 0.776, 5.91], [5.982, 5.571, 11.229], [0.559, 8.95, 12.108], [6.03, 9.64, 8.884], [7.02, 7.79, 5.827], [5.795, 9.609, 12.122], [4.045, 1.157, 11.779], [7.302, 1.797, 8.296], [9.85, 8.68, 9.794], [4.41, 7.724, 5.466], [0.564, 7.515, 6.298], [6.9, 8.574, 11.496], [9.622, 7.086, 5.67], [4.414, 2.258, 5.161], [3.149, 2.314, 11.033], [9.621, 0.522, 11.313], [1.221, 1.483, 8.783], [6.127, 2.892, 8.337], [3.434, 6.524, 5.948], [5.185, 4.818, 12.366], [3.928, 3.719, 7.284], [5.436, 10.142, 5.553], [4.317, 1.161, 7.502], [8.194, 6.815, 6.421], [3.628, 3.622, 5.695], [8.135, 2.38, 7.012], [8.111, 5.46, 18.537], [0.884, 2.815, 6.28], [3.536, 6.479, 7.557], [10.132, 1.489, 8.993], [1.424, 10.497, 6.359], [8.848, 4.271, 8.525], [2.868, 0.084, 5.622], [5.616, 8.594, 6.117], [9.556, 3.346, 10.859], [0.703, 9.109, 6.04], [6.414, 7.066, 11.725], [2.769, 3.374, 12.175], [4.773, 10.144, 9.785], [10.112, 3.799, 6.191], [3.984, 2.857, 9.721], [3.68, 5.883, 9.036], [1.507, 2.741, 7.796], [5.083, 5.834, 9.776], [0.225, 1.707, 14.741], [4.429, 10.134, 11.382], [2.363, 5.634, 9.804], [3.332, 5.318, 15.587], [1.045, 9.033, 18.835], [10.114, 0.63, 22.309], [8.366, 10.014, 22.022], [0.064, 5.233, 12.976], [6.614, 9.692, 23.834], [8.365, 7.29, 21.83], [8.362, 2.041, 21.823], [2.895, 10.0, 18.663], [1.305, 3.696, 17.979], [4.863, 9.524, 18.726], [4.863, 8.545, 23.411], [6.669, 0.928, 20.198], [3.167, 9.99, 16.615], [1.363, 8.546, 23.415], [1.363, 4.768, 22.025], [3.272, 3.403, 19.535], [4.863, 10.015, 22.02], [8.363, 3.292, 23.409], [1.433, 1.033, 18.056], [8.364, 4.766, 22.023], [8.236, 7.384, 15.289], [6.799, 10.029, 18.66], [3.115, 1.999, 23.778], [3.118, 7.25, 23.787], [9.349, 4.25, 16.447], [6.614, 5.879, 22.314], [6.685, 9.966, 16.556], [10.139, 10.307, 18.103], [5.86, 2.799, 15.14], [4.861, 4.767, 22.023], [6.61, 7.251, 23.782], [6.613, 2.0, 23.776], [3.149, 0.96, 20.106], [9.979, 3.48, 19.655], [4.86, 7.292, 21.827], [5.029, 7.961, 15.122], [4.861, 2.041, 21.823], [10.11, 1.998, 23.781], [1.363, 10.016, 22.022], [3.113, 0.63, 22.308], [1.36, 7.294, 21.832], [5.187, 1.463, 17.995], [8.485, 2.139, 19.783], [8.365, 8.544, 23.413], [1.565, 7.262, 19.662], [3.112, 9.692, 23.835], [1.36, 2.043, 21.825], [4.862, 3.292, 23.408], [10.115, 9.691, 23.838], [10.111, 7.249, 23.791], [1.442, 2.416, 19.541], [10.113, 5.882, 22.316], [6.647, 8.036, 16.143], [1.362, 3.294, 23.411], [6.615, 0.628, 22.307], [3.112, 5.882, 22.315], [1.641, 0.618, 15.53], [10.155, 0.907, 20.134], [3.153, 6.058, 20.155], [8.384, 1.022, 18.149], [8.116, 7.33, 19.661], [4.795, 7.654, 19.619], [4.896, 2.312, 19.705], [6.613, 4.44, 23.836], [6.39, 6.028, 20.185], [10.09, 6.432, 20.056], [8.708, 8.933, 18.63], [3.536, 7.304, 17.913], [10.113, 4.439, 23.838], [10.174, 4.881, 18.133], [3.111, 4.44, 23.838], [4.971, 0.872, 15.978], [2.111, 5.676, 11.97], [1.098, 6.27, 17.903], [5.387, 4.77, 18.015], [6.507, 7.532, 18.059], [3.082, 7.619, 15.684], [6.669, 8.648, 20.25], [3.158, 5.02, 17.825], [3.219, 1.952, 15.172], [0.148, 9.966, 16.299], [3.086, 8.632, 20.199], [8.411, 8.81, 12.046], [0.176, 3.448, 13.898], [2.162, 9.75, 14.126], [7.596, 3.526, 15.827], [6.786, 3.443, 19.688], [9.456, 6.404, 14.142], [4.09, 3.821, 14.174]]}, "structure_after_r2SCAN": {"cell_angstrom": [10.5, 10.5, 29.0], "elements": "O Si O O O O Si O O O Si O O Si O O Si Si Si O O Si O O O Si Si O Si O O O Si O O Si Si O O Si O Si O Si O O O O Si Si O O Si O O Si O O Si O O O O O O O Si O O O Si O O O Hf O O O O O Hf O O Hf O O Hf O O O Hf O O O Hf O O O Hf O Hf O O O O O O O O O O O Hf O O Hf Hf Hf O O Hf O O Hf Hf Hf Hf Hf Hf Hf O O O Hf Hf Hf O O O O O O Hf O Dy Hg O O O Dy O Dy O O O O Hg O Hg O Hg Dy", "tags": "010010001011001101110100101100110100100110001000000100100001011101101111112212221112112212212112212111222112122222112122222121222111111121111212111111111111111111", "positions_angstrom": [[7.891, 5.193, 6.3], [9.321, 1.773, 10.333], [6.822, 0.282, 8.03], [1.609, 0.13, 7.981], [1.862, 1.574, 10.256], [0.536, 1.276, 5.859], [8.693, 3.921, 6.964], [8.406, 7.182, 8.002], [3.16, 9.044, 11.399], [0.491, 7.145, 7.894], [8.919, 4.651, 10.092], [7.794, 1.767, 9.833], [2.058, 3.404, 5.35], [9.74, 7.282, 8.94], [9.722, 6.078, 10.055], [6.991, 8.856, 9.887], [4.563, 2.6, 8.239], [2.054, 8.806, 12.603], [6.805, 4.678, 18.486], [7.442, 4.852, 10.697], [5.439, 8.671, 7.733], [9.715, 9.368, 11.257], [3.94, 5.146, 5.212], [1.858, 6.798, 5.621], [2.257, 7.328, 13.243], [4.308, 0.776, 5.91], [6.032, 5.553, 11.12], [0.548, 8.914, 12.012], [6.03, 9.64, 8.884], [7.02, 7.79, 5.827], [5.743, 9.562, 12.093], [4.002, 1.075, 11.775], [7.302, 1.797, 8.296], [9.797, 8.694, 9.757], [4.41, 7.724, 5.466], [0.564, 7.515, 6.298], [6.881, 8.55, 11.482], [9.622, 7.086, 5.67], [4.414, 2.258, 5.161], [3.15, 2.252, 11.016], [9.6, 0.506, 11.293], [1.221, 1.483, 8.783], [6.127, 2.892, 8.337], [3.434, 6.524, 5.948], [5.179, 4.766, 12.178], [3.928, 3.719, 7.284], [5.436, 10.142, 5.553], [4.317, 1.161, 7.502], [8.194, 6.815, 6.421], [3.628, 3.622, 5.695], [8.135, 2.38, 7.012], [8.278, 5.219, 18.032], [0.884, 2.815, 6.28], [3.536, 6.479, 7.557], [10.128, 1.47, 8.97], [1.424, 10.497, 6.359], [8.848, 4.271, 8.525], [2.868, 0.084, 5.622], [5.616, 8.594, 6.117], [9.595, 3.317, 10.82], [0.703, 9.109, 6.04], [6.422, 7.034, 11.669], [2.814, 3.328, 12.137], [4.797, 10.215, 9.74], [10.112, 3.799, 6.191], [3.992, 2.79, 9.719], [3.746, 5.804, 8.982], [1.507, 2.741, 7.796], [5.186, 5.819, 9.65], [0.399, 1.62, 14.424], [4.399, 10.08, 11.307], [2.466, 5.434, 9.757], [3.471, 5.197, 15.23], [1.235, 8.825, 18.342], [10.291, 0.399, 21.807], [8.543, 9.783, 21.52], [0.238, 5.118, 12.606], [6.791, 9.461, 23.332], [8.542, 7.06, 21.328], [8.539, 1.81, 21.321], [3.092, 9.789, 18.219], [1.475, 3.493, 17.504], [5.048, 9.301, 18.274], [5.04, 8.314, 22.909], [6.848, 0.716, 19.707], [3.372, 9.781, 16.18], [1.54, 8.316, 22.913], [1.54, 4.537, 21.523], [3.428, 3.179, 19.072], [5.04, 9.784, 21.518], [8.54, 3.061, 22.907], [1.611, 0.835, 17.545], [8.541, 4.535, 21.521], [8.466, 7.273, 14.928], [6.97, 9.82, 18.194], [3.292, 1.768, 23.276], [3.295, 7.02, 23.285], [9.554, 4.123, 15.918], [6.79, 5.648, 21.812], [6.838, 9.746, 16.099], [10.296, 10.071, 17.632], [6.09, 2.566, 14.7], [5.038, 4.536, 21.522], [6.787, 7.02, 23.28], [6.79, 1.769, 23.275], [3.319, 0.755, 19.618], [10.147, 3.263, 19.152], [5.037, 7.061, 21.325], [5.203, 7.719, 14.665], [5.038, 1.81, 21.321], [10.287, 1.767, 23.28], [1.54, 9.785, 21.52], [3.29, 0.399, 21.806], [1.537, 7.063, 21.33], [5.382, 1.238, 17.533], [8.662, 1.924, 19.293], [8.542, 8.313, 22.911], [1.737, 7.068, 19.186], [3.289, 9.462, 23.333], [1.537, 1.812, 21.323], [5.039, 3.061, 22.907], [10.292, 9.46, 23.336], [10.288, 7.018, 23.289], [1.605, 2.203, 19.064], [10.29, 5.651, 21.815], [6.808, 7.826, 15.698], [1.539, 3.063, 22.909], [6.792, 0.398, 21.805], [3.289, 5.651, 21.814], [1.799, 0.565, 15.265], [10.344, 0.688, 19.623], [3.314, 5.833, 19.659], [8.56, 0.807, 17.66], [8.291, 7.1, 19.164], [4.98, 7.446, 19.176], [5.079, 2.129, 19.219], [6.79, 4.209, 23.334], [6.556, 5.797, 19.682], [10.262, 6.199, 19.539], [8.877, 8.697, 18.133], [3.718, 7.099, 17.498], [10.29, 4.208, 23.337], [10.364, 4.693, 17.649], [3.288, 4.209, 23.336], [5.158, 0.661, 15.524], [2.377, 5.633, 11.932], [1.286, 6.075, 17.416], [5.543, 4.468, 17.557], [6.666, 7.289, 17.586], [3.264, 7.474, 15.357], [6.863, 8.42, 19.767], [3.312, 4.821, 17.43], [3.396, 1.873, 14.971], [0.319, 9.774, 15.831], [3.257, 8.424, 19.745], [8.383, 8.81, 12.03], [0.359, 3.35, 13.564], [2.374, 9.858, 13.741], [7.815, 3.319, 15.356], [6.983, 3.226, 19.225], [9.656, 6.283, 13.78], [4.261, 3.665, 13.969]]}, "notes_on_the_results": {"known_limit": "Where our DFT code holds a lanthanide's 4f shell in the core, it uses pslibrary's PAW files with an added f projector. That projector was set by agreement with VASP, so a repeat in VASP isn't wholly independent. "}, "run_times": ["melt and quench of 2 cells with the learned potential PET-MAD, 64 runs (162 atoms): 2,277 to 5,205 s each on 4 vCPUs (AMD EPYC, Intel Xeon).", "r²SCAN relaxation in our DFT code, 122 runs (162 atoms): 187 to 1,549 s each on 16 vCPUs (AMD EPYC, Intel Xeon).", "HSE06 single point in our DFT code, 3 runs (162 atoms): 560 to 1,473 s each on 16 vCPUs (AMD EPYC, Intel Xeon)."]}